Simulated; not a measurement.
{"formula": "CsTl2AcCl6", "space_group": "R3", "property": "refractive index and optical absorption", "method": {"name": "r²SCAN+rVV10 by independent particles, moved to HSE06's gap, without excitons, local fields, phonons or spin–orbit coupling", "program": "dft", "known_error": "In our tests on 54 crystals with direct gaps over 1.2 eV, it missed the refractive index measured below the gap by 3% on average, while Abbe numbers were about a quarter too high, and absorption near the edge was often only half the measured."}, "notes": ["If p, d or f levels of Tl form a band edge, spin–orbit coupling mixes them, which can brighten a weak or forbidden transition, though not one that parity forbids.", "The onsets share the error of HSE06's gap. In our tests on ten halides of Tl or Pb, HSE06 without spin–orbit coupling missed the measured gap by 0.3 eV on average, either way.", "In our tests on five halides of Tl or Pb, HSE06's gap with the coupling was 0.4 to 1.0 eV narrower than the measured one.", "Coordinates of k are in the reciprocal axes of the conventional cell.", "The remaining notes are on the crystal's structure and ground state.", "Without spin–orbit coupling, the gap in r²SCAN+rVV10 of a halide of Tl or Pb is typically about 10% too narrow.", "With spin–orbit coupling a gap in r²SCAN+rVV10 is usually too narrow, so it needn't be nearer the real one than the gap without."], "caution": "Some of these results are doubtful; see the notes after them.", "values": {"refractive_index_at_long_wavelengths": 1.78, "electronic_permittivity": 3.16, "refractive_index_at_589_nm": 1.82, "refractive_index_at_589_nm_by_polarisation": {"across c": 1.82, "along c": 1.8}, "birefringence_at_long_wavelengths": 0.02, "birefringence_at_589_nm": 0.022, "abbe_number": 29, "onset_of_direct_absorption_at_1_per_μm_eV": 5.32, "onset_above_band_gap_eV": 0.22, "onset_of_direct_absorption_at_10_per_μm_eV": 5.39, "direct_absorption_at_589_nm_per_μm": 0, "efficiency_of_an_ideal_solar_cell_0.5_μm_thick_by_direct_absorption_percent": 0.0}, "structure": {"cell": {"a": 8.202, "c": 18.817}, "sites": [["Cs", "3a", 0, 0, 0], ["Tl", "3a", 0, 0, 0.2324], ["Tl", "3a", 0, 0, 0.7521], ["Ac", "3a", 0, 0, 0.5276], ["Cl", "9b", 0.0458, 0.7151, 0.1266], ["Cl", "9b", 0.0917, 0.3893, 0.298]], "relaxed_in": "r²SCAN+rVV10", "starting_structure": "a calculated one from the Alexandria database"}, "ground_state": {"method": "r²SCAN+rVV10", "program": "dft", "energy_above_hull_meV_per_atom": 94, "magnetic_order": "none"}, "notes_on_the_results": {"notes": ["Every transition is moved up by 0.59 eV, which makes the least direct gap 5.32 eV, as in HSE06. The band gap in HSE06 is 5.10 eV, and without phonons nothing is absorbed between the two.", "The transition across r²SCAN+rVV10's least direct gap, at the zone-boundary point k = (0, 0.5, 1), is weak: its Kane energy 2|p|²/m is 0.40 eV, as a mean over polarisations (0.52 across c and 0.14 along c). The first transition at that point whose mean Kane energy is 1 eV or more lies 0.17 eV higher. But absorption is strong just above that gap, so the transition across the least direct gap doesn't describe the edge.", "The polarisations' onsets lie close together: their spread, from where one reaches 1 per μm to where all do, is 0.01 eV.", "Up to 12 eV, the mean ε₂, smoothed by 0.1 eV, has peaks of 2.9 at 5.7 eV, 4.8 at 6.8 eV and 3.6 at 9.9 eV.", "Spin–orbit coupling, which is left out, narrows the least direct gap by 0.37 eV, and may move the onsets by as much.", "The remaining notes are on the crystal's structure and ground state.", "The crystal's relaxation moved far from the starting structure."]}, "run_times": {"this_property": ["HSE06 single point with band energies (10 atoms, 16 k-points, bands at 2 k-points): 33 s on 16 vCPUs (Intel Xeon).", "r²SCAN+rVV10 single point with independent-particle optics, 2 runs (10 atoms, 4×4×4 k-mesh): 67 s (1 k-point for the optics, 46 empty bands) and 12 min (75 empty bands, k·p interpolation between the k-points) on 4 vCPUs (Intel Xeon).", "Together these used 60 vCPU-minutes."]}}